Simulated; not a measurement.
{"formula": "La3Ni9Si2", "space_group": "Immm", "property": "relaxed structure and formation energy", "method": {"name": "r²SCAN", "program": "dft", "known_error": "On alloys and other crystals with few anions or none in our tests, it missed measured formation enthalpies by 0.05 eV per atom and volumes by 1.5% on average. Its competing phases and elements may have used any of our builds. Put on one zero, their energies agreed within 0.13 meV per atom in nine of ten, but about one magnetic run in fifty ended in another state."}, "notes": ["A learned potential took the relaxation's first steps, and DFT finished it. No distortion of lower symmetry was looked for, except any that an order of spins or orbitals brings, so the crystal may be unstable against one.", "The hull is built from a list of measured and predicted phases of these elements, in the same method. Most of those were relaxed by a learned potential and then loosely by DFT, which in a few left the potential's cell as it was.", "In our tests the cohesive energies of 22 transition metals missed by 0.4 eV per atom on average, and a compound carries its elements' errors in proportion.", "The states at the Fermi level are averaged over about 0.1 eV.", "A label such as La1 counts that element's sites, in the structure's order.", "The formation energy is relative to double hcp La, ferromagnetic fcc Ni and diamond Si.", "Our list of phases has no other structure of this formula, so none was compared."], "structure": {"cell": {"a": 3.905, "b": 9.665, "c": 11.907}, "sites": [["La", "2a", 0, 0, 0], ["La", "4i", 0, 0, 0.3056], ["Ni", "2d", 0.5, 0, 0.5], ["Ni", "8l", 0, 0.2817, 0.1031], ["Ni", "8l", 0, 0.3004, 0.3065], ["Si", "4h", 0, 0.2297, 0.5]], "relaxed_in": "r²SCAN", "before_relaxation": {"source": "a calculated one from the Alexandria database", "space_group": "Immm", "cell": {"a": 3.941, "b": 9.656, "c": 12.011}, "sites": [["La", "2a", 0, 0, 0], ["La", "4i", 0, 0, 0.3075], ["Ni", "2d", 0.5, 0, 0.5], ["Ni", "8l", 0, 0.281, 0.1034], ["Ni", "8l", 0, 0.3049, 0.307], ["Si", "4h", 0, 0.2333, 0.5]]}}, "values": {"formation_energy_eV_per_atom": -0.386, "energy_above_hull_meV_per_atom": 94, "cohesive_energy_eV_per_atom": 4.89, "band_gap_eV": 0.0, "states_at_fermi_level_per_eV_per_atom": 0.63, "unenhanced_sommerfeld_coefficient_mJ_per_K2_per_mol_of_atoms": 1.49, "density_g_per_cm3": 7.4, "volume_Å3_per_atom": 16.05, "magnetic_order": "none", "dimensions_of_bonding": 3, "is_polar": false, "nearest_neighbours_Å": {"Ni–Si": 2.31, "Ni–Ni": 2.37, "La–Ni": 2.9}, "neighbours": {"La1": "12 Ni (4 at 2.99 and 8 at 3.58 Å), 4 Si at 3.26 Å and 4 La (2 at 3.64 and 2 at 3.90 Å)", "La2": "12 Ni at 2.90 to 3.07 Å, 2 Si at 3.21 Å and 3 La (1 at 3.64 and 2 at 3.90 Å) [2 more Ni at 3.64 Å]", "Ni1": "4 Ni at 2.44 Å, 4 Si at 2.96 Å and 4 La at 3.03 Å", "Ni2": "2 Si at 2.31 Å, 5 Ni at 2.37 to 2.45 Å and 3 La (1 at 2.99 and 2 at 3.07 Å)", "Ni3": "5 Ni (2 at 2.37, 1 at 2.43 and 2 at 2.56 Å), 1 Si at 2.40 Å and 5 La (1 at 2.90, 2 at 3.05 and 2 at 3.58 Å)", "Si": "8 Ni (4 at 2.31, 2 at 2.40 and 2 at 2.96 Å) and 4 La (2 at 3.21 and 2 at 3.26 Å) [distorted icosahedron]"}, "shortest_distances_of_other_pairs_Å": {"Si–Si": 3.9}, "lowest_mixture_of_other_formulas": [{"formula": "LaNi2Si", "space_group": "R-3m", "share_of_atoms": 0.357, "formation_energy_eV_per_atom": -0.661}, {"formula": "La2Ni7", "space_group": "P6_3/mmc", "share_of_atoms": 0.321, "formation_energy_eV_per_atom": -0.257, "structure_is_from": "the Materials Project"}, {"formula": "LaNi4Si", "space_group": "Cmmm", "share_of_atoms": 0.321, "formation_energy_eV_per_atom": -0.503, "structure_is_from": "the Materials Project"}], "energy_above_that_mixture_meV_per_atom": 94}, "notes_on_the_results": {"notes": ["No lower state came from starting with parallel or opposed spins."]}, "run_times": {"relaxation_and_ground_state": ["The learned potential PET-OMat, first guess at the structure, which DFT may not use (14 atoms): 9 s on 4 vCPUs (AMD EPYC).", "r²SCAN single point, 10 runs (14 atoms): from 17 s (135 k-points, light settings) to 80 s (135 k-points, spin-polarised, light settings) on 4 vCPUs (Intel Xeon), summing to 7.3 min.", "r²SCAN single point, 3 runs (14 atoms): from 14 s to 32 s (both of those: 135 k-points, spin-polarised, light settings) on 16 vCPUs (Intel Xeon), summing to 62 s.", "r²SCAN relaxation (14 atoms, 160 k-points, 5 steps): 21 s on 16 vCPUs (Intel Xeon).", "r²SCAN single point with band energies (14 atoms, 192 k-points, bands at 204 k-points): 32 s on 16 vCPUs (Intel Xeon).", "Together these used 60 vCPU-minutes."]}}